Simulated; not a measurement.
{"formula": "Nb2MoO8", "space_group": "P1", "property": "point defect", "of": {"defect": "O vacancy", "site": ["O", "1a", 0.9983, 0.5542, 0.0014]}, "method": {"name": "HSE06 supercell at one k-point, with the atoms held where r²SCAN left them after a search in PBEsol, and corrected for its size", "program": "VASP 6.6.1, with our DFT code for the band gap and the permittivities, and pydefect 0.10.1 for the correction", "known_error": "Seven anion vacancies' levels were 0.5 eV from measured ones on average."}, "notes": ["In such a compound of Mo and Nb, HSE06's gap may be too wide as well as too narrow, and the levels' depths err with it.", "The remaining notes are on the crystal's structure and ground state.", "The gap in r²SCAN is typically 20 to 30% too narrow, by our tests."], "caution": "Some of these results are doubtful; see the notes after them.", "structure": {"cell": {"a": 3.855, "b": 3.982, "c": 10.274, "alpha": 89.59, "beta": 79.19, "gamma": 89.85}, "sites": [["Nb", "1a", 0, 0, 0], ["Nb", "1a", 0.3686, 0.1323, 0.2625], ["Mo", "1a", 0.2764, 0.1532, 0.6317], ["O", "1a", 0.1059, 0.0658, 0.8135], ["O", "1a", 0.238, 0.5828, 0.6315], ["O", "1a", 0.2877, 0.0742, 0.4492], ["O", "1a", 0.3681, 0.5784, 0.2603], ["O", "1a", 0.4761, 0.0607, 0.0486], ["O", "1a", 0.7226, 0.0939, 0.6315], ["O", "1a", 0.8936, 0.072, 0.2135], ["O", "1a", 0.9983, 0.5542, 0.0014]], "relaxed_in": "r²SCAN", "starting_structure": "a calculated one from the Alexandria database"}, "values": {"host_band_gap_eV": 3.29, "stable_charges": null, "transition_levels": [{"charges": "+2/+1", "above_valence_band_eV": null, "below_conduction_band_eV": null}, {"charges": "+1/0", "above_valence_band_eV": null, "below_conduction_band_eV": null}]}, "ground_state": {"method": "r²SCAN", "program": "our DFT code", "energy_above_hull_meV_per_atom": 14, "magnetic_order": "none"}, "notes_on_the_results": {"notes": ["Charges from +2 to 0 were calculated, in a supercell of 88 atoms whose images lie 11.1 Å apart. There, at one mean-value k-point, away from Γ, VASP relaxed eight defect structures with PBEsol, and then, with r²SCAN, the best at each charge that the defect held. A relaxation stops, often at its first step in the second functional, once it is predicted to gain under 4 meV more in the first or 8 meV in the second, and that gain is counted. One that runs out of steps may have up to 50 meV left. The size correction (after Kumagai and Oba) uses a static permittivity of 11 to 36 by axis. Of three sites it is on the one that is lowest at a charge of +2, by 0.34 and 2.36 eV in PBEsol. Its other charges were started only there, and on another site its levels may differ. Of the eight sites that O has, only three were calculated.", "VASP then ran HSE06 on two of the defect's structures and on the perfect cell, with the atoms held. Those are the states that were stable in r²SCAN or might become so, and the hybrid hasn't tested any other charge. The valence-band top is the perfect cell's highest level, moved by r²SCAN's step from its k-point to the true top, and the gap of 3.3 eV is HSE06's by our DFT code.", "As the Fermi level rises through the gap, the defect's charge seems to go from +2 to +1, then 0. (+2/+1) isn't settled: at a charge of +1, the study in r²SCAN, with self-interaction taken out, traps its electron, and the hybrid binds it less than that study does, and by under 0.6 eV if at all, on a structure from that study. (+1/0) isn't settled: at a charge of +1, the study in r²SCAN, with self-interaction taken out, traps its electron, and the hybrid binds it less than that study does, and by under 0.6 eV if at all, on a structure from that study. It isn't known whether the defect can turn negative.", "Counting from the valence-band top, the study from r²SCAN's energies, in the same gap, has (+2/+1) at 2.68 eV; (+1/0) not settled. That study's energy at a charge of +1 isn't plain r²SCAN's, whose self-interaction tends to spread a carrier. The trapped electron's energy is taken from its orbital, as calculated in the same structure without that carrier. Not all of that study's levels are settled.", "At a charge of +2, its nearest Nb (at first 1.78 Å away) moves about 0.6 Å outwards.", "At a charge of +2, HSE06 leaves a force of 0.8 eV/Å, net of any in the perfect cell, on an atom, so that state might gain up to some tenths of an eV by relaxing. With self-interaction taken out, the study in r²SCAN traps an electron 0.61 eV from the conduction-band bottom, at a charge of +1. Methods can differ by half an eV or more on such a carrier, even on one structure.", "These further numbers aren't settled. A state at a charge of +1 isn't counted, since a carrier is bound less than in r²SCAN with its self-interaction taken out. If it is counted, then by HSE06's own states, at +2 and +1, (+2/+1) lies 0.29 eV below the conduction-band bottom."]}, "run_times": {"this_property": ["Our DFT code, r²SCAN single point (11 atoms, 60 k-points): 9 s on 4 vCPUs (AMD EPYC).", "Our DFT code, HSE06 single point with band energies (11 atoms, 60 k-points, bands at 4 k-points): 82 s on 16 vCPUs (AMD EPYC).", "Our DFT code, r²SCAN single point with band energies (11 atoms, 128 k-points, bands at 4 k-points): 18 s on 4 vCPUs (AMD EPYC).", "Our DFT code, r²SCAN DFPT Γ-point phonons, permittivity and Born charges with their ground state (11 atoms, 112 k-points, further k-points of its own for the field's response): 43 s on 16 vCPUs (AMD EPYC).", "pydefect, finite-size charge corrections, 12 runs: 2 to 8 s each on 4 vCPUs, summing to 37 s.", "Its runs, timed or not, include those on the perfect crystal, and the semilocal search for the defect's structures."]}}